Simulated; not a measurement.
{"formula": "Zr3AlC2", "space_group": "P6_3/mmc", "property": "dilute substitutional solute", "of": {"solute": "Si"}, "method": {"name": "r²SCAN supercell, relaxed in a fixed cell and corrected for its strain", "program": "dft", "known_error": "In pure non-magnetic metals, plain r²SCAN missed 22 measured heats of solution by 0.13 eV on average and up to 0.5, 32 changes of volume by 0.6 Å³ and up to 3.8, with transition metals' the worst, and 18 bindings with a vacancy by 0.07 eV and up to 0.2, and all three heats at saturation were 0.3 to 0.7 eV too high; no compound was checked."}, "notes": ["One atom of Si took the place of one of Al or C or Zr in a supercell of 108 atoms that repeats every 10.0 Å, and the atoms were relaxed in the fixed cell. Each of four unlike sites was calculated.", "An element's sites are numbered in the order in which the structure lists them."], "caution": "Some of these results are doubtful; see the notes after them.", "values": {"replaces": "Al", "heat_of_solution_from_its_element_eV": -1.1, "chemical_potential_of_the_replaced_atom_for_that_heat_from_its_element_eV": -0.73, "heat_of_solution_at_saturation_eV": 0.69, "change_of_volume_Å3_per_solute_atom": -4.8}, "structure": {"cell": {"a": 3.335, "c": 19.938}, "sites": [["Zr", "2a", 0, 0, 0], ["Zr", "4f", "1/3", "2/3", 0.1304], ["Al", "2b", 0, 0, 0.25], ["C", "4f", "1/3", "2/3", 0.5709]], "relaxed_in": "r²SCAN", "starting_structure": "a calculated one from the Open Quantum Materials Database"}, "ground_state": {"method": "r²SCAN", "program": "dft", "energy_above_hull_meV_per_atom": 18, "magnetic_order": "none"}, "notes_on_the_results": {"notes": ["Its heat of solution on Al is −1.10 eV, counted from Si (space group Fd-3m), so dissolving it gives off heat. That is for the growth of the host that favours the solute most, with a chemical potential, counted from the element at 0 K, of −0.73 eV for Al, in equilibrium with solid Zr₆Al₇ (structure by analogy) and solid ZrAl₂ from the Materials Project. The heat would be 0.90 eV on C, 2.91 eV on Zr2 and 5.45 eV on Zr1, in the growth that favours each. At saturation the heat on Al is 0.69 eV, with chemical potentials, counted from the elements at 0 K, of −1.79 eV for Si and −0.73 eV for Al, in equilibrium with solid Zr₆Al₇ (structure by analogy), solid ZrAl₂ from the Materials Project and solid Zr₃Si₂ from the Materials Project. That heat depends on how stable solid Zr₆Al₇ really is, for which only a predicted structure was used. The higher the heat at saturation, the less dissolves.", "With the Si on Al, relaxing moves the nearest atoms: 6 Zr by 0.05 Å inwards; 6 Al by 0.10 Å outwards. The Si stays on the site, and as nearest neighbours has 6 Zr at 3.01 Å and 6 Al at 3.43 Å. By the cell's stress and the host's bulk modulus, each atom of Si would shrink the crystal by 4.8 Å³, or 30% of a mean atom's volume. This state has no moments, and no run started with one on the solute.", "On C the Si would change the volume by +12.3 Å³, and has 6 Zr at 2.45 to 2.55 Å. On Zr2 it would change the volume by −2.8 Å³, ends 0.52 Å off the site, and has 3 C at 1.95 Å. On Zr1 it would change the volume by −3.5 Å³, ends 0.65 Å off the site, and has 3 C at 1.94 Å.", "No site between the atoms was calculated. Each cell was relaxed again after the Si had been pushed 0.3 Å off its place, so that no symmetry could hold it. That lowered the cell's energy by 0.26 eV for the lone Si on Zr1, and the results above are for that form. A lower form may still have been missed. Zero-point motion and the entropy of vibrations are left out."]}, "run_times": {"this_property": ["Choice of a supercell: 2 s on 16 vCPUs (AMD EPYC).", "r²SCAN single point (12 atoms, 972 k-points): 17 s on 4 vCPUs (AMD EPYC).", "r²SCAN single point, 2 runs (12 atoms, 972 k-points): 11 to 12 s each on 4 vCPUs (AMD EPYC).", "r²SCAN single point, 10 runs (108 atoms): from 62 s (18 k-points, spin-polarised) to 6.7 min (108 k-points) on 16 vCPUs (AMD EPYC), summing to 24 min.", "r²SCAN relaxation in a fixed cell, 13 runs (108 atoms, 18 k-points): from 42 s (4 steps) to 3.8 min (6 steps) on 16 vCPUs (AMD EPYC), summing to 25 min.", "Together these used 13 vCPU-hours.", "Its runs, timed or not, include those on the perfect crystal, but not any shared ones behind its elements' energies and its competing phases."]}}